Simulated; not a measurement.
{"formula": "Na4Ce3PuS8", "space_group": "R-3m", "property": "Bader charges", "method": {"name": "r²SCAN, with Bader's analysis of the density", "program": "our DFT code", "known_error": "In our tests on over 100 crystals, our DFT code's and VASP's mean charges of an element differed by 0.01 e in the median, and by about 0.3 e at most, in perchlorates, where our DFT code's match a calculation with all the electrons."}, "notes": ["A Bader charge is not an oxidation state: in a salt it's usually smaller, and in an alloy it also counts how the atoms share the space.", "Our own script averages the atoms' charges, and gives any maximum of the density on a bond between two like atoms of a non-metal or metalloid to those atoms.", "The values leave out spin–orbit coupling.", "The remaining notes are on the crystal's structure and ground state.", "r²SCAN leaves the 4f electron of trivalent Ce at the Fermi level, which can make an insulator a metal. A partly filled 4f shell has several states in r²SCAN, and a calculation can end in one that is up to 0.1 eV per atom above the lowest.", "A partly filled 5f shell has several states in r²SCAN, and a calculation can end in one that is up to 0.1 eV per atom above the lowest, with another gap and another ranking of the magnetic orders.", "r²SCAN puts the filled 5f levels of plutonium too high and the empty ones too low, so the real gap may be much wider than r²SCAN's.", "r²SCAN can choose the wrong magnetic order, or give one to a crystal that really has none."], "caution": "The crystal's structure or ground state is in some doubt; see the notes after the results.", "structure": {"cell": {"a": 8.307, "c": 19.788}, "sites": [["Na", "3a", 0, 0, 0], ["Na", "9e", 0.5, 0, 0], ["Ce", "9d", 0.5, 0, 0.5], ["Pu", "3b", 0, 0, 0.5], ["S", "6c", 0, 0, 0.2454], ["S", "18h", 0.1651, 0.8349, 0.5776]], "relaxed_in": "r²SCAN", "starting_structure": "a calculated one from the Alexandria database"}, "values": {"mean_charges_e": {"Na": 0.87, "Ce": 1.87, "Pu": 1.84, "S": -1.37}, "mean_basin_volumes_Å3": {"Na": 9.7, "Ce": 20.3, "Pu": 20.8, "S": 34.2}}, "ground_state": {"method": "r²SCAN", "program": "our DFT code", "energy_above_hull_meV_per_atom": 0, "magnetic_order": "antiferromagnetic", "kind_of_order_is_decided_in_this_method": false}, "notes_on_the_results": {"notes": ["The remaining notes are on the crystal's structure and ground state.", "The ground state's moments on plutonium are the spins alone, without the orbital moments that spin–orbit coupling brings. The real moments on plutonium, and their order, may be quite different, or they may vanish.", "The ground state's band edges weren't searched for again with spin–orbit coupling, so its gap with that may be too wide."]}, "run_times": {"this_property": ["Our DFT code, r²SCAN single point with Bader charges (32 atoms, 64 k-points, spin-polarised): 17 min on 16 vCPUs (Intel Xeon)."]}}